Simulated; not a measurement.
{"step": "Ga• + NH₃ → Ga–NH₂ + H", "site": "a dangling bond on Ga, backed by three N", "place": "0.7 Å into the GaN from interface 1, the Ga face, (0001), of GaN under HfO₂", "stack": "HfO₂ on GaN(0001)", "series": ["a molecule that passivates one dangling bond and frees an H atom (at H165, a dangling bond on Ga, backed by three N) in a stack of HfO₂ on GaN(0001), by the molecule"], "model": "The clean cell has 263 atoms and is 11.5 × 11.5 Å in the plane. It repeats 13 Å of GaN and 10 Å of amorphous HfO₂, with no vacuum. The cell is a periodic stack of 13 Å of GaN(0001), at its own r²SCAN lattice in the plane, and 10 Å of amorphous HfO₂, of about 9.7 g/cm³. The channel's two faces have 14 Ga–O, 12 N–Hf, 3 N–H and 1 Ga–H bonds. The film has just enough oxygen to close every shell. The learned potentials NEP89 and PET-MAD melted the film and cooled it over about 110 ps, with restraints that kept the faces' chosen bonds, the layers and a small dipole, and kept it from crystallising. It was chosen from several such quenches for a clean gap and a weak field in the channel, in r²SCAN. r²SCAN made and undid 12 defects in it, to let it settle, and relaxed its atoms and its period. A real interface has many local structures, and this is only one model.", "method": "Plane-wave PAW DFT in our DFT code, with waves that fade out about a cutoff of 510 eV and end at 561, the one k-point (¼, ¼, ¼) and 0.01 eV of Gaussian smearing. A model of springs sketched routes for this step, with its possible partners and the sides from which they meet. A learned potential followed those, and proposed 4 routes. The meta-GGA r²SCAN took a single point at each one's top, and relaxed the ends of each, with all atoms free in a fixed lattice. It ran a climbing-image nudged elastic band of five inner images on 3 of them, and the one with about the lowest top is given, with a preference for the named bonds and for low ends. The screened hybrid HSE06 then relaxed that route's ends and band again. The values in the double range-separated hybrid HISS and the long-range corrected hybrid LC-ωPBE are single points on HSE06's structures. The values in r²SCAN+rVV10 and the GGA RPBE are single points on r²SCAN's structures. The periodic images of each stage's fitted dipole are removed by this study's own model of layered dielectrics. Every functional's start, top and end were solved with a search for lower electronic states. This is one step at one site of one model, and another mechanism can be lower. The energies have no vibrations, tunnelling or temperature.", "known_errors": "Against 10 measured activation energies of H₂'s reaction with dangling bonds and of the H's loss, with zero-point terms, HSE06 was 0.35 eV off on average (16% of their size). That missed our marks, but beat predicting no change between like cases. The others' mean misses were: HISS 0.36 eV (17%), r²SCAN 0.39 eV (18%). At the Si and Ge of a channel, its barriers counted from H₂ in the gas were on average 0.33 eV too low (21%), and its energies to free an H atom 0.48 eV too high (18%). Some of the measured barriers count from H₂ dissolved in the oxide, which could move that first error by 0.1 eV (6%) either way. Those are all in Si, SiGe, SiC or SiO₂, and no other material's, passivant's or step's energy was checked. In 162 cases drawn at random, a wider search from another seed found a top over 0.1 eV lower in r²SCAN for 11, by up to 1.05 eV (65% of its barrier). In 124 cases, VASP's r²SCAN barrier on the same structures differed by 0.01 eV on average (0.9%). A site alone was relaxed once from the clean stack's structure, with no search for lower forms. ", "notes": ["In HSE06 the H that is given off ends bonded to O151, and not as a free atom.", "In HSE06 the program warned that the band's images may be in different electronic states.", "In HSE06 the program warned that an end may lie above its minimum, which would make the barrier from it too low.", "In HSE06 an atom over 5 Å away moves by over 0.4 Å between the ends, so the energies may include a change in the stack itself.", "In HSE06 the path passes a well of at least 0.21 eV, so it is more than one step, and only one of its tops was climbed.", "In r²SCAN the H that is given off ends bonded to Hf221 and Hf223, and not as a free atom.", "In r²SCAN another route's end, with the products placed otherwise, lies 0.25 eV under this one's, so the barrier from there is that much higher.", "The two paths differ in whether O152–Hf222, O153–Hf222, Hf181–O186, Hf222–O235, O151–H267, O164–Hf228, Hf177–O182, Hf187–O232, O193–Hf222, Hf222–O234, Hf222–O239, Hf221–H267 and Hf223–H267 change, so some of the functionals' spread may come from that.", "HSE06's end relaxed to another structure than r²SCAN's, with an atom over 0.7 Å away, so their reaction energies and the barriers from there can't be compared.", "In HSE06, HISS, r²SCAN, r²SCAN+rVV10 and RPBE the start has an electron in the stack's own bands, or on atoms further from the site. Its energy then may depend on this thin cell, so no barrier or reaction energy uses it.", "In LC-ωPBE the start has spin or a change of bonds elsewhere in the stack. Its energy then depends on this thin cell, so no barrier or reaction energy uses it."], "conventions": "The reaction energy is the end's less the start's. Each is this route's own local minimum, with the reactants or the products side by side, and their lowest form can lie well under it. Atoms keep their numbers in the clean stack, but for added ones and the site's own H, which follow those, and z runs across the layers. Each near atom is given in one periodic image, so a bond may cross the cell's edge. An IAO charge is an atom's charge in our DFT code's intrinsic atomic orbitals.", "bonds_in_HSE06": {"broken": ["O152–Hf222", "O153–Hf222", "Hf181–O186", "Hf201–O210", "Hf222–O235", "N264–H267"], "formed": ["O151–H267", "O164–Hf228", "Hf177–O182", "Hf187–O232", "O193–Hf222", "Hf201–N264", "Hf222–O234", "Hf222–O239", "Hf228–O247"]}, "reverse_barrier_eV": {"HSE06": 1.13, "HISS": 1.11, "LC-ωPBE": 0.99, "r²SCAN": 0.33, "r²SCAN+rVV10": 0.35, "RPBE": 0.37}, "eV over the neutral dangling bond alone and NH₃ in the gas": {"top": {"HSE06": 1.2, "HISS": 1.01, "LC-ωPBE": 0.95, "r²SCAN": 1.1, "r²SCAN+rVV10": 0.77, "RPBE": 2.18}, "end": {"HSE06": 0.07, "HISS": -0.11, "LC-ωPBE": -0.04, "r²SCAN": 0.76, "r²SCAN+rVV10": 0.42, "RPBE": 1.81}}, "agreement_of_the_functionals": "The hybrids' path and the others' join different structures, so their values can't be compared.", "paths": {"HSE06": {"distance_along_it_angstrom": [0.0, 1.98, 3.63, 5.46, 6.98, 8.56, 9.86], "uncorrected_energy_eV": [0.0, 0.2, 0.15, -0.01, 1.59, 1.25, 0.46], "lengths_angstrom": {"O151–H267": [4.01, 3.27, 2.39, 2.31, 2.55, 1.63, 0.97], "O152–Hf222": [2.51, 2.52, 3.0, 3.69, 3.72, 3.71, 3.8], "O153–Hf222": [2.09, 2.09, 2.35, 3.41, 3.49, 3.48, 3.45], "O164–Hf228": [3.28, 3.21, 2.95, 2.62, 2.64, 2.66, 2.68], "Hf177–O182": [2.89, 2.89, 2.79, 2.64, 2.58, 2.56, 2.56], "Hf181–O186": [2.17, 2.17, 2.23, 3.22, 3.36, 3.31, 3.39], "Hf187–O232": [2.84, 2.81, 2.78, 2.52, 2.51, 2.44, 2.4], "O193–Hf222": [3.04, 3.04, 2.44, 2.07, 2.06, 2.06, 2.05], "Hf201–O210": [2.58, 2.59, 2.62, 2.57, 2.99, 3.04, 3.0], "Hf201–N264": [3.39, 3.56, 3.39, 3.37, 2.75, 2.42, 2.48], "Hf222–O234": [3.15, 3.16, 2.93, 2.38, 2.35, 2.36, 2.37], "Hf222–O235": [2.24, 2.24, 2.42, 3.14, 3.19, 3.02, 3.09], "Hf222–O239": [3.59, 3.57, 3.18, 2.28, 2.25, 2.27, 2.29], "Hf228–O247": [2.97, 2.97, 2.72, 2.48, 2.47, 2.4, 2.38], "N264–H267": [1.02, 1.01, 1.02, 1.02, 1.71, 2.77, 2.4]}}, "r²SCAN": {"distance_along_it_angstrom": [0.0, 1.41, 2.69, 3.75, 4.82, 5.94, 6.95], "uncorrected_energy_eV": [0.0, 0.15, 0.13, 0.11, 1.89, 1.65, 1.56], "lengths_angstrom": {"Hf201–O210": [2.54, 2.56, 2.55, 2.7, 2.98, 3.04, 3.02], "Hf201–N264": [3.39, 3.52, 3.51, 3.24, 2.79, 2.44, 2.43], "Hf221–H267": [4.56, 4.3, 3.71, 3.71, 3.11, 2.62, 2.27], "Hf223–H267": [5.66, 5.36, 4.48, 4.14, 3.72, 2.86, 2.31], "Hf228–O247": [2.91, 2.92, 2.91, 2.91, 2.88, 2.8, 2.49], "N264–H267": [1.03, 1.02, 1.01, 1.02, 1.73, 2.49, 2.97]}}}, "hydrogen's_vibrations_in_r²SCAN": {"moving_atoms_with_all_others_held": ["H267"], "harmonic_modes_per_cm": {"start": [1068, 1270, 3206], "top": [307, 775, 1139], "end": [619, 752, 855]}, "note": "The top's unstable mode needs atoms that are held here, so it isn't among these, and the top's zero-point term keeps a mode too many.", "zero_point_energy_to_add_eV": {"barrier": {"H": -0.206, "D": -0.146}, "reverse_barrier": {"H": 0.0, "D": 0.0}, "reaction_energy": {"H": -0.206, "D": -0.146}}}, "rates": {"about": "Estimates as (kT/h) exp(−barrier/kT), with any zero-point term above, and with no entropy or tunnelling. They are for atoms that already lie as at that end, so the supply of a reactant isn't in them. A barrier under 0.15 eV has none, nor has a path with no top between its ends, or an end that is held or that lies over a dip. The isotope ratio is from the harmonic partition functions of the modes above. An error of 0.1 eV is a factor of 18 at 125 °C, and of 6 at 400 °C.", "reverse at 125 °C": {"log10_per_second": {"HSE06": -1.4, "HISS": -1.1, "LC-ωPBE": 0.4, "r²SCAN": 8.7, "r²SCAN+rVV10": 8.5, "RPBE": 8.2}, "rate_over_that_with_D_for_every_moving_H": 0.9}, "reverse at 400 °C": {"log10_per_second": {"HSE06": 4.7, "HISS": 4.8, "LC-ωPBE": 5.7, "r²SCAN": 10.7, "r²SCAN+rVV10": 10.5, "RPBE": 10.4}, "rate_over_that_with_D_for_every_moving_H": 1.0}}, "electrons_in_HSE06": {"gap of GaN, eV": 3.21, "start": {"iao_charges": {"N264": -0.69, "H265": 0.33, "H266": 0.33, "H267": 0.33, "Ga150": 0.88}, "hirshfeld_spins": {"Hf204": 0.02, "Ga138": 0.02, "Ga149": 0.02, "N133": 0.01}}, "top": {"iao_charges": {"N264": -0.77, "H265": 0.3, "H266": 0.31, "H267": 0.01, "Ga150": 0.88}, "hirshfeld_spins": {"H267": 0.33, "N264": 0.19, "Hf201": 0.17, "O175": 0.07}, "localised orbitals over the valence edge of GaN": [{"eV": 1.36, "spin": "up", "filling": 1.0, "largest_shares": {"H267": 0.37, "N264": 0.2, "O175": 0.09, "Hf201": 0.07}}, {"eV": 3.97, "spin": "down", "filling": 0.0, "largest_shares": {"H267": 0.25, "Hf201": 0.11, "N264": 0.07, "O175": 0.04}}]}, "end": {"iao_charges": {"N264": -0.84, "H265": 0.29, "H266": 0.31, "H267": 0.39, "Ga150": 0.87}, "hirshfeld_spins": {"Hf221": 0.36, "Hf223": 0.3}, "localised orbitals over the valence edge of GaN": [{"eV": 2.98, "spin": "up", "filling": 1.0, "largest_shares": {"Hf221": 0.3, "Hf223": 0.23, "O219": 0.09, "O176": 0.07}}]}}, "ends_in_HSE06": {"start": [{"atom": "N264", "bonds_angstrom": {"H266": 1.017, "H265": 1.019, "H267": 1.023, "Ga150": 1.993}, "bond_angles_degrees": [106.6, 106.8, 108.3, 109.4, 112.4, 113.1]}, {"atom": "H265", "bonds_angstrom": {"N264": 1.019}}, {"atom": "H266", "bonds_angstrom": {"N264": 1.017}}, {"atom": "H267", "bonds_angstrom": {"N264": 1.023}}, {"atom": "Ga150", "bonds_angstrom": {"N134": 1.922, "N132": 1.922, "N135": 1.93, "N264": 1.993}, "bond_angles_degrees": [102.0, 102.9, 112.3, 112.8, 112.8, 113.0]}], "end": [{"atom": "N264", "bonds_angstrom": {"H265": 1.017, "H266": 1.018, "Ga150": 1.931, "Hf201": 2.482}, "bond_angles_degrees": [94.2, 101.7, 102.9, 109.9, 110.8, 131.3]}, {"atom": "H265", "bonds_angstrom": {"N264": 1.017}}, {"atom": "H266", "bonds_angstrom": {"N264": 1.018}}, {"atom": "H267", "bonds_angstrom": {"O151": 0.965}}, {"atom": "Ga150", "bonds_angstrom": {"N264": 1.931, "N132": 1.944, "N135": 1.951, "N134": 1.956}, "bond_angles_degrees": [105.8, 106.0, 109.1, 109.3, 109.9, 116.5]}]}, "near_atoms_in_HSE06_angstrom": {"start": {"H267": [-0.72, -1.94, -0.33], "N264": [0.1, -1.6, -0.84], "H265": [0.35, -0.67, -0.52], "Hf201": [-2.2, 0.28, 0.78], "O159": [-1.17, 1.2, -0.81], "O175": [-0.48, -0.11, 1.92], "H266": [0.89, -2.21, -0.62], "O151": [2.28, 0.69, -0.82], "O219": [0.98, 2.44, 1.41], "O198": [2.26, -0.72, 1.83], "O259": [-2.16, -1.85, 1.0], "Ga150": [-0.14, -1.67, -2.82], "Ga144": [-1.05, 1.32, -2.77], "N135": [0.34, 0.12, -3.35], "Ga136": [2.12, 0.62, -2.71], "O162": [-3.4, -0.9, -0.79], "Hf223": [2.68, 2.56, 0.03], "Hf187": [-1.19, -1.98, 2.73], "O163": [1.1, 3.41, -1.02], "Hf194": [3.68, -0.64, 0.4], "O180": [0.65, -2.92, 2.28], "O154": [3.02, -2.22, -0.94], "O210": [-2.79, -0.62, 3.12], "N132": [-1.93, -2.15, -3.34], "N134": [1.17, -2.97, -3.37], "Hf181": [-0.09, 3.75, 2.98], "O161": [-2.61, -3.92, -0.95], "Ga139": [2.93, -2.39, -2.84], "O164": [0.26, -4.51, -0.85], "Hf172": [0.41, -4.7, 1.09], "O247": [-0.46, 4.7, 1.12], "O232": [-1.59, -4.57, 1.62], "O235": [3.48, 4.04, 1.24], "O152": [4.5, 3.01, -0.92], "Hf177": [-4.86, -0.42, 2.91], "O182": [-3.36, 1.56, 4.4], "Hf228": [-2.62, -5.73, 0.14], "Ga117": [-1.92, -2.17, -5.33], "O193": [-3.47, 4.73, 1.83], "Ga119": [1.18, -2.96, -5.34], "O186": [1.95, 4.15, 3.6], "O153": [4.51, -5.58, -0.99], "O234": [4.44, 4.99, 3.42], "O239": [-4.38, -4.96, 3.36], "Hf222": [5.33, 4.97, 0.4]}, "top, those over 0.1 Å from the start": {"H267": [0.0, 0.0, 0.0], "N264": [-0.22, -1.47, -0.84], "H265": [0.72, -1.63, -0.49], "Hf201": [-1.94, 0.15, 0.56], "O159": [-1.34, 1.44, -0.99], "O175": [-0.51, -0.19, 2.15], "H266": [-0.8, -2.21, -0.45], "Ga150": [-0.2, -1.62, -2.76], "Ga144": [-1.09, 1.38, -2.87], "O162": [-3.28, -0.87, -0.87], "Hf187": [-1.25, -2.14, 2.78], "O180": [0.71, -2.97, 2.36], "O210": [-2.76, -0.81, 3.27], "Hf181": [-0.34, 3.65, 2.82], "O161": [-2.56, -3.79, -1.02], "O164": [0.11, -4.65, -0.76], "Hf172": [0.56, -4.73, 1.19], "O247": [-0.72, 4.81, 1.03], "O232": [-1.43, -4.44, 1.79], "O235": [3.25, 3.83, 1.41], "O152": [4.44, 2.79, -1.0], "Hf177": [-4.73, -0.38, 2.92], "O182": [-3.43, 1.4, 4.26], "Hf228": [-2.24, -5.51, 0.06], "O193": [-3.41, 4.76, 1.7], "O186": [2.47, 4.71, 4.34], "O153": [4.1, -5.5, -1.11], "O234": [4.73, 4.76, 3.11], "O239": [-4.43, -5.17, 3.18], "Hf222": [6.11, 5.22, 1.26]}, "end, those over 0.1 Å from the start": {"H267": [1.24, 0.3, -0.61], "N264": [-0.46, -1.38, -0.82], "H265": [0.42, -1.49, -0.34], "Hf201": [-1.96, 0.11, 0.48], "O159": [-1.16, 1.4, -0.93], "H266": [-0.97, -2.23, -0.58], "O151": [2.12, 0.56, -0.91], "O219": [0.82, 2.64, 1.4], "O259": [-2.29, -1.85, 1.09], "Ga150": [-0.23, -1.6, -2.73], "Ga144": [-1.09, 1.39, -2.85], "Ga136": [2.05, 0.65, -2.88], "O162": [-3.35, -0.87, -0.89], "Hf223": [2.64, 2.5, 0.18], "Hf187": [-1.25, -2.16, 2.75], "Hf194": [3.85, -0.79, 0.51], "O180": [0.71, -2.95, 2.37], "O210": [-2.67, -0.75, 3.27], "N132": [-1.97, -2.11, -3.42], "N134": [1.1, -2.92, -3.3], "Hf181": [-0.37, 3.67, 2.87], "O161": [-2.59, -3.76, -1.0], "O164": [0.12, -4.6, -0.75], "Hf172": [0.54, -4.7, 1.2], "O247": [-0.82, 4.91, 1.05], "O232": [-1.45, -4.36, 1.8], "O235": [3.33, 3.83, 1.42], "O152": [4.34, 2.68, -0.97], "Hf177": [-4.65, -0.4, 2.92], "O182": [-3.43, 1.4, 4.28], "Hf228": [-2.26, -5.48, 0.08], "O193": [-3.43, 4.8, 1.72], "O186": [2.47, 4.74, 4.37], "O153": [4.13, -5.52, -1.11], "O234": [4.72, 4.76, 3.13], "O239": [-4.45, -5.17, 3.21], "Hf222": [6.09, 5.22, 1.26]}}, "other_routes_in_r²SCAN": ["Its top lies 0.76 eV under the given one's, and in it N264–H267 doesn't change as named.", "Its top lies 0.05 eV over the given one's."], "run_times": ["r²SCAN relaxation in our DFT code (263 atoms): 176 s on 16 vCPUs (AMD EPYC).", "r²SCAN single point with a search for lower states in our DFT code, 4 runs (263 to 266 atoms): 152 to 280 s each on 32 vCPUs (AMD EPYC).", "sketches of the reaction's routes from a model of springs: 5 s on 2 vCPUs (AMD EPYC).", "searches for saddles and their ends with a learned potential, and not DFT (266 atoms): 45 s on one shared H100.", "r²SCAN single point in our DFT code, 4 runs (266 atoms): 130 to 275 s each on 16 vCPUs (AMD EPYC, Intel Xeon).", "r²SCAN relaxation of a reaction's end in our DFT code, 9 runs (262 to 266 atoms): 284 to 2,348 s each on 16 vCPUs (AMD EPYC, AMD EPYC 9755, Intel Xeon).", "r²SCAN elastic band in our DFT code, 3 runs (266 atoms): 1,799 to 5,423 s each on 32 vCPUs (AMD EPYC, AMD EPYC 9755).", "r²SCAN single point with a search for lower states in our DFT code (262 atoms): 17 s on one H100.", "HSE06 relaxation in our DFT code (263 atoms): 33 s on one H200.", "HSE06 single point with a search for lower states in our DFT code, 2 runs (262 to 263 atoms): 1,140 to 1,923 s each on 32 vCPUs (AMD EPYC).", "HSE06 relaxation of a reaction's end in our DFT code, 2 runs (266 atoms): 2,317 to 3,860 s each on 32 vCPUs (Intel Xeon).", "HSE06 elastic band in our DFT code (266 atoms): 596 s on one H100.", "HSE06 single point with a search for lower states in our DFT code, 3 runs (266 atoms): 58 to 68 s each on one H100.", "HSE06 relaxation of a reaction's end in our DFT code (262 atoms): 27 s on one H100.", "HISS single point with a search for lower states in our DFT code, 3 runs (266 atoms): 71 to 82 s each on one H100.", "HISS single point with a search for lower states in our DFT code, 2 runs (262 to 263 atoms): 1,233 to 1,463 s each on 32 vCPUs (AMD EPYC).", "RPBE single point with a search for lower states in our DFT code, 4 runs (262 to 266 atoms): 159 to 662 s each on 32 vCPUs (AMD EPYC, Intel Xeon).", "RPBE single point with a search for lower states in our DFT code (263 atoms): 13 s on one H100.", "r²SCAN+rVV10 single point with a search for lower states in our DFT code, 3 runs (266 atoms): 196 to 419 s each on 32 vCPUs (AMD EPYC, Intel Xeon).", "r²SCAN+rVV10 single point with a search for lower states in our DFT code, 2 runs (262 to 263 atoms): 14 to 17 s each on one H100.", "LC-ωPBE single point with a search for lower states in our DFT code, 3 runs (266 atoms): 131 to 301 s each on one H100.", "LC-ωPBE single point with a search for lower states in our DFT code, 2 runs (262 to 263 atoms): 3,690 to 4,682 s each on 32 vCPUs (AMD EPYC, Intel Xeon).", "r²SCAN displacements of hydrogen in our DFT code, 3 runs (266 atoms): 818 to 1,321 s each on 16 vCPUs (Intel Xeon)."]}